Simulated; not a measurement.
{"formula": "KCaLaCl6", "space_group": "P-31c", "property": "electric field gradients and quadrupole couplings", "method": {"name": "r²SCAN+rVV10", "program": "dft", "known_error": "In our tests on 74 crystals, 83 quadrupole couplings of various elements lay typically 10% from the measured ones, and within 25% four times in five, though small ones can be far off."}, "notes": ["The gradients are for atoms at rest. Vzz is the tensor's principal value of largest size. A coupling is the size of eQVzz/h, for the isotope's tabulated quadrupole moment Q (Stone, IAEA, INDC(NDS)-0833, 2021).", "The remaining notes are on the crystal's structure and ground state.", "The gap of a halide in r²SCAN+rVV10 is typically 25 to 35% too narrow, by our tests."], "structure": {"cell": {"a": 7.241, "c": 12.659}, "sites": [["K", "2b", 0, 0, 0], ["Ca", "2c", "1/3", "2/3", 0.25], ["La", "2d", "2/3", "1/3", 0.25], ["Cl", "12i", 0.0069, 0.3673, 0.1305]], "relaxed_in": "r²SCAN+rVV10", "starting_structure": "a calculated one from the Alexandria database"}, "values": {"sites": {"K": {"Vzz_1e21_V_per_m2": 0.43, "asymmetry": 0.0, "isotope": "39K", "quadrupole_coupling_size_MHz": 0.628, "highest_NQR_line_MHz": 0.314}, "Ca": {"Vzz_1e21_V_per_m2": 0.4, "asymmetry": 0.0, "isotope": "43Ca", "quadrupole_coupling_size_MHz": 0.393, "highest_NQR_line_MHz": 0.084}, "La": {"Vzz_1e21_V_per_m2": 4.51, "asymmetry": 0.0, "isotope": "139La", "quadrupole_coupling_size_MHz": 22.5, "highest_NQR_line_MHz": 4.81}, "Cl": {"Vzz_1e21_V_per_m2": -2.78, "asymmetry": 0.19, "Vzz_axis": "at 83° to its shortest bond (to Ca)", "isotope": "35Cl", "quadrupole_coupling_size_MHz": 5.49, "highest_NQR_line_MHz": 2.76}}}, "ground_state": {"method": "r²SCAN+rVV10", "program": "dft", "energy_above_hull_meV_per_atom": 73, "magnetic_order": "none"}, "notes_on_the_results": {"notes": ["By Löwdin's projections, Cl's p orbital along the axis of Vzz holds 1.89 electrons, and the two across it 1.83 each on average. These counts move charge from anions to cations, so they compare only between sites with like neighbours, and to about 0.03 electron. In our tests an imbalance of under 0.2 electron followed the gradient poorly."]}, "run_times": {"this_property": ["r²SCAN+rVV10 single point with electric field gradients (18 atoms, 75 k-points): 13 s on 16 vCPUs (Intel Xeon).", "r²SCAN+rVV10 single point (18 atoms, 75 k-points): 11 s on 16 vCPUs (Intel Xeon).", "Together these used 6.4 vCPU-minutes."]}}